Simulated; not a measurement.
{"formula": "Cu3Mn2O8", "space_group": "P-1", "property": "magnetic ground state among collinear orders", "method": {"name": "r²SCAN+U (U = 1.7 eV on Mn)", "program": "dft", "known_error": "On oxides and halides with a U in our tests, it told rightly whether a magnet has a net moment or is an antiferromagnet in 158 of 184, missed measured ordered moments by 0.3 μB on average, and gave an order to 10 of 11 that really have none. Its competing phases and elements may have used any of our builds. Put on one zero, their energies agreed within 0.13 meV per atom in nine of ten, but about one magnetic run in fifty ended in another state."}, "notes": ["The moments are spins alone, and a site's is that within a sphere whose radius is about 0.4 of its atom's shortest bond.", "A label such as Cu1 counts that element's sites, in the structure's order.", "r²SCAN binds monovalent Cu in oxides too weakly against divalent Cu and the metal, by about 0.1 eV for each Cu atom in our test against measurement. So it makes Cu₂O unstable against CuO and Cu, though the real one is stable."], "caution": "Some of these results are doubtful; see the notes after them.", "values": {"magnetic_order": "antiferromagnetic", "kind_of_order_is_decided_in_this_method": true, "net_moment_μB_per_formula_unit": 0.0, "site_moments_μB": {"Cu1": [0.55, -0.55], "Cu2": [0.6, -0.6], "Mn": [1.58, -1.58], "O1": [0.05, -0.05], "O3": [0.07, -0.07]}, "list_of_orders": [{"order": "the ground state's order (spins opposed in all of the Cu2–Cu2 pairs at 2.89 Å, all of the Cu1–Mn pairs at 3.02 Å, none of the Cu2–Mn pairs at 3.11 Å, all at 3.16 Å, none at 3.34 Å and all at 3.38 Å)", "energy_meV_per_magnetic_atom": -31}, {"order": "spins opposed in all of the Cu2–Cu2 pairs at 2.89 Å, all of the Cu1–Mn pairs at 3.02 Å, all of the Cu2–Mn pairs at 3.11 Å, all at 3.16 Å, all at 3.34 Å and none at 3.38 Å", "energy_meV_per_magnetic_atom": -27}, {"order": "spins opposed in none of the Cu2–Cu2 pairs at 2.89 Å, all of the Cu1–Mn pairs at 3.02 Å, none of the Cu2–Mn pairs at 3.11 Å, all at 3.16 Å, none at 3.34 Å and none at 3.38 Å", "energy_meV_per_magnetic_atom": -26}, {"order": "Cu opposed to Mn (spins opposed in none of the Cu2–Cu2 pairs at 2.89 Å, all of the Cu1–Mn pairs at 3.02 Å, all of the Cu2–Mn pairs at 3.11 Å, all at 3.16 Å, all at 3.34 Å and all at 3.38 Å)", "energy_meV_per_magnetic_atom": -19.7}, {"order": "parallel spins on Cu2 and Mn with Cu1 opposed", "energy_meV_per_magnetic_atom": 0}]}, "structure": {"cell": {"a": 5.045, "b": 5.377, "c": 6.392, "alpha": 68.91, "beta": 87.03, "gamma": 68.23}, "sites": [["Cu", "1a", 0, 0, 0], ["Cu", "2i", 0.2639, 0.21, 0.322], ["Mn", "2i", 0.3681, 0.3395, 0.7794], ["O", "2i", 0.1338, 0.6663, 0.6379], ["O", "2i", 0.2205, 0.2055, 0.0274], ["O", "2i", 0.3165, 0.6391, 0.1719], ["O", "2i", 0.3757, 0.1213, 0.6325]], "relaxed_in": "r²SCAN+U (U = 1.7 eV on Mn)", "starting_structure": "a calculated one from the Open Quantum Materials Database"}, "ground_state": {"method": "r²SCAN+U", "program": "dft", "energy_above_hull_meV_per_atom": 200}, "notes_on_the_results": {"notes": ["By their coarse meshes of k-points, the list's energies can be several meV off.", "Spins are opposed in all of the Cu2–Cu2 pairs at 2.97 Å and in all of the Cu1–Mn pairs at 3.03 Å.", "This is the lowest state found from 71 collinear starts. The list's distances and energies, per Cu or Mn atom, are from rougher runs with fewer k-points, on the structure relaxed from parallel spins. With the two compared states relaxed and with the full k-points, this state lies 38 meV per Cu or Mn atom below the state whose large Cu and Mn spins are parallel. The list leaves out further states, from −17.3 up.", "The electrons with a U may settle in several states, and this is the lowest that a search found in this cell.", "The crystal has moments on Cu, which has no U, and in our tests on such compounds the gap in r²SCAN+U was typically a third of HSE06's."]}}